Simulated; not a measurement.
{"formula": "KPN2", "space_group": "I-42d", "property": "electric field gradients and quadrupole couplings", "method": {"name": "r²SCAN", "program": "dft", "known_error": "In our tests on 74 crystals, 83 quadrupole couplings of various elements lay typically 10% from the measured ones, and within 25% four times in five, though small ones can be far off."}, "notes": ["The gradients are for atoms at rest. Vzz is the tensor's principal value of largest size. A coupling is the size of eQVzz/h, for the isotope's tabulated quadrupole moment Q (Stone, IAEA, INDC(NDS)-0833, 2021).", "The remaining notes are on the crystal's structure and ground state.", "The gap in r²SCAN is typically 20 to 30% too narrow, by our tests."], "structure": {"cell": {"a": 5.229, "c": 7.239}, "sites": [["K", "4a", 0, 0, 0], ["P", "4b", 0, 0, 0.5], ["N", "8d", 0.43, 0.25, 0.125]], "relaxed_in": "r²SCAN", "starting_structure": "a calculated one, made by putting other elements into a structure from the Materials Project or the Crystallography Open Database and relaxing it with the learned potential PET-OMat"}, "values": {"sites": {"K": {"Vzz_1e21_V_per_m2": 1.15, "asymmetry": 0.0, "isotope": "39K", "quadrupole_coupling_size_MHz": 1.68, "highest_NQR_line_MHz": 0.839}, "P": {"Vzz_1e21_V_per_m2": 0.191, "asymmetry": 0.0}, "N": {"Vzz_1e21_V_per_m2": 6.8, "asymmetry": 0.04, "Vzz_axis": "at 13° to its shortest bond (to P)", "isotope": "14N", "quadrupole_coupling_size_MHz": 3.36, "highest_NQR_line_MHz": 2.55}}}, "ground_state": {"method": "r²SCAN", "program": "dft", "energy_above_hull_meV_per_atom": 0, "magnetic_order": "none"}, "notes_on_the_results": {"notes": ["Among the atoms of N, Vzz lies along 4 different directions.", "By Löwdin's projections, N's p orbital along the axis of Vzz holds 1.30 electrons, and the two across it 1.69 each on average. These counts move charge from anions to cations, so they compare only between sites with like neighbours, and to about 0.03 electron. In our tests such counts followed large changes of a gradient, but not always those of about 10%."]}, "run_times": {"this_property": ["r²SCAN single point with electric field gradients (8 atoms, 7×7×7 k-mesh): 3 s on 4 vCPUs (AMD EPYC).", "r²SCAN single point (8 atoms, 7×7×7 k-mesh): 4 s on 4 vCPUs (AMD EPYC).", "Together these used 28 vCPU-seconds."]}}